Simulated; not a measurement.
{"series": "Er on B's site in different crystals", "what_changes": "the host, in order of its band gap", "about": "These values are gathered from the members' own records, and the series may have further members that aren't given here. A pair of members is compared in the methods that have both. The methods disagree on it if two put it in opposite orders, each by more than any stated margin, and it's otherwise too close to tell if one is within that margin. Signs are counted likewise. A percentage is null where the mean size is within the margin. Agreement between methods doesn't show that they're right.", "quantities": [{"quantity": "the donor level, at which it stops being positive, in eV below the conduction-band bottom", "methods_and_checks": ["Each member is one guest atom in a supercell at one k-point, corrected for the cell's size, and usually by a larger cell in r²SCAN, which in narrow gaps has four. With VASP its structures were searched for in PBEsol and relaxed in r²SCAN, with rVV10 where that is named. The hybrids HSE06 and DD-RSH-CAM, in our DFT code, start mainly from those and from each other's, and r²SCAN's levels are set against HSE06's band edges, so the three aren't independent. Spin–orbit coupling is left out. Where an element has several sites, members may be on different ones. A value that isn't settled is left out, and the members' own records have further doubts. On 104 measured levels r²SCAN was 14% of the gap off on average, which passed our mark. It missed on 3d metals on a site and in Ge. On 105 measured levels HSE06 was 13% of the gap off on average, which passed our mark. It missed on 3d metals on a site, on interstitials and in Ge. On 98 measured levels DD-RSH-CAM was 16% of the gap off on average, which passed our mark. It missed on 3d metals on a site, on interstitials, in Ge, on single acceptors, on interstitial hydrogen and on 3d metals. The tests of the method as it's run here weren't blind: the calculation, and our rules for which values count, were refined after results on those cases had been seen, though nothing was fitted to them. In earlier blind tests against measurement, all three passed our mark on hydrogen and missed it on single donors, and r²SCAN passed it on 3d metals and missed it on single acceptors. A level in the gap is never negative, so the tally of signs says nothing here."], "members": [{"member": "BAs (F-43m)", "note": "None is counted, though there may be one, in r²SCAN. It isn't settled in HSE06 and DD-RSH-CAM. Its 4f electrons are held in the core. At a charge of +1 the larger supercell gave no usable energy for its lowest state."}, {"member": "BP (F-43m)", "note": "Its 4f electrons are held in the core.", "r²SCAN": 1.55, "HSE06": 1.67, "DD-RSH-CAM": 1.65}, {"member": "Al7BN8 (Cm)", "note": "It rests on a trapped carrier's orbital in r²SCAN. It isn't settled in HSE06. Its 4f electrons are held in the core.", "r²SCAN": 5.02, "DD-RSH-CAM": 5.65}, {"member": "BN (P6_3/mmc)", "note": "It rests on a trapped carrier's orbital in r²SCAN+rVV10. Its 4f electrons are held in the core.", "r²SCAN+rVV10": 4.38, "HSE06": 4.91, "DD-RSH-CAM": 5.45}, {"member": "BN (F-43m)", "note": "It rests on a trapped carrier's orbital in r²SCAN. Its 4f electrons are held in the core.", "r²SCAN": 5.2, "HSE06": 5.55, "DD-RSH-CAM": 5.9}], "agreement": {"margin": 0.05, "all methods": {"on_each_member's_sign": {"agree": 4, "disagree": 0}, "on_each_pair's_order": {"agree": 5, "disagree": 0}}, "r²SCAN against DD-RSH-CAM": {"on_each_member's_sign": {"agree": 3, "disagree": 0}, "on_each_pair's_order": {"agree": 3, "disagree": 0}, "mean_difference": -0.477, "mean_absolute_difference_as_percent_of_the_mean_size": 10.8, "mean_absolute_difference_in_changes_between_members_as_percent_of_their_mean_size": 14.1}, "HSE06 against DD-RSH-CAM": {"on_each_member's_sign": {"agree": 3, "disagree": 0}, "on_each_pair's_order": {"agree": 3, "disagree": 0}, "mean_difference": -0.29, "mean_absolute_difference_as_percent_of_the_mean_size": 7.0, "mean_absolute_difference_in_changes_between_members_as_percent_of_their_mean_size": 13.2}}}, {"quantity": "formation energy from the elements at 0 K, with the Fermi level in mid-gap, in eV", "methods_and_checks": ["The guest comes from its element at 0 K, and any atom that it replaces returns to its own, so no compound limits their chemical potentials. The Fermi level is in the middle of HSE06's gap, and each method has its own lowest charge there. The elements have r²SCAN's structures and magnetic orders in each method, but for weak moments and moves worth under 0.05 eV, and any change that r²SCAN found in a larger supercell is added in each. Unless it's noted otherwise, the r²SCAN and rev-vdW-DF2 values are VASP's, shifted by our DFT code's difference from it on single points in r²SCAN. The HSE06 value comes from the same code and supercells as its levels, with no dispersion forces. The rev-vdW-DF2 value comes from single points in VASP on r²SCAN's structures and spins, at each charge within 0.5 eV of the lowest in r²SCAN. HSE06's and rev-vdW-DF2's formation energies haven't been checked against measurements."], "members": [{"member": "BAs (F-43m)", "note": "The 4f electrons of Er are held in the core, in the metal too, which may move all these values alike by some tenths of an eV. Its 4f electrons are held in the core. At a charge of +1 the larger supercell gave no usable energy for its lowest state.", "r²SCAN": 3.56, "rev-vdW-DF2": 3.58}, {"member": "BP (F-43m)", "note": "The 4f electrons of Er are held in the core, in the metal too, which may move all these values alike by some tenths of an eV. Its 4f electrons are held in the core.", "r²SCAN": 5.19, "HSE06": 5.26, "rev-vdW-DF2": 5.02}, {"member": "Al7BN8 (Cm)", "note": "The shift of VASP's values is 0.25 eV upwards. The 4f electrons of Er are held in the core, in the metal too, which may move all these values alike by some tenths of an eV. Its 4f electrons are held in the core.", "r²SCAN": -2.31, "HSE06": -2.24, "rev-vdW-DF2": -1.73}, {"member": "BN (P6_3/mmc)", "note": "The shift of VASP's values is 0.20 eV upwards. The 4f electrons of Er are held in the core, in the metal too, which may move all these values alike by some tenths of an eV. Its 4f electrons are held in the core.", "r²SCAN+rVV10": 3.26, "HSE06": 3.73, "rev-vdW-DF2": 3.45}, {"member": "BN (F-43m)", "note": "The shift of VASP's values is 0.20 eV upwards. The 4f electrons of Er are held in the core, in the metal too, which may move all these values alike by some tenths of an eV. Its 4f electrons are held in the core.", "r²SCAN": 9.37, "HSE06": 9.58, "rev-vdW-DF2": 9.5}], "agreement": {"margin": 0.1, "all methods": {"on_each_member's_sign": {"agree": 5, "disagree": 0}, "on_each_pair's_order": {"agree": 9, "disagree": 0}}, "r²SCAN against rev-vdW-DF2": {"on_each_member's_sign": {"agree": 4, "disagree": 0}, "on_each_pair's_order": {"agree": 6, "disagree": 0}, "mean_difference": -0.14, "mean_absolute_difference_as_percent_of_the_mean_size": 4.5, "mean_absolute_difference_in_changes_between_members_as_percent_of_their_mean_size": 6.7}, "HSE06 against rev-vdW-DF2": {"on_each_member's_sign": {"agree": 4, "disagree": 0}, "on_each_pair's_order": {"agree": 6, "disagree": 0}, "mean_difference": 0.0225, "mean_absolute_difference_as_percent_of_the_mean_size": 5.6, "mean_absolute_difference_in_changes_between_members_as_percent_of_their_mean_size": 7.2}}}]}